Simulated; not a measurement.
{"film": "amorphous In–Ga–Zn oxide (In:Ga:Zn = 1:1:2)", "defect": "one added H", "method": "Plane-wave PAW DFT in VASP 6.6.1, with the potentials In_d, Ga_d_GW, Zn, O and H, at 450 eV, in a periodic amorphous cell of about 72 metal atoms, made self-consistent at the one k-point (¼, ¼, ¼). Each run begins with a rough one in PBEsol, which in a charged cell gives a BRMIX warning, as it starts from neutral atoms. Every run is a single point at a structure that r²SCAN relaxed in our DFT code, in a cell that a learned potential had quenched. A defect's structure is a minimum from a search about one site. It needn't be the lowest there, nor its charge the stable one. The cell has one defect for about 100 O, and a uniform background cancels any charge. Its O are matched to the perfect film's by the least movement, which also names any vacant site, and a distance from the defect is from the nearest of that site and its H. r²SCAN and LAK are meta-GGAs, and HSE06 is a screened hybrid. A quadrupole coupling, as NMR sees it, is C_Q = eQV_zz/h, where V_zz is the largest principal value in size of the electric field gradient at the nucleus, with the atoms at rest and no spin. η is that tensor's asymmetry, from 0 to 1, and near 1 the sign of C_Q means little. Q is 2.85783 for ²H, −25.58 for ¹⁷O, 772 for ¹¹⁵In, 107 for ⁷¹Ga and 122 for ⁶⁷Zn, in mb (Pyykkö, Mol. Phys. 116, 1328, 2018), the last good to 8%. The cores are frozen, so their polarisation is left out. The atoms described are any H, any hydroxyl's O, the nearest metal to any H on metal and, where electrons are trapped, the nearby metal or pair of metals whose spheres gain most s electrons in r²SCAN. Beside an H, those must also match the metals that hold the electrons in our DFT code. If that leaves no O or no metal, the most changed one is added, which is that within 4 Å whose 1s level the defect moves most, up or down. In, Ga and Zn count as bonded to O within 2.65, 2.35 and 2.5 Å, and to H within 2.45, 2.2 and 2.25, and H to O within 1.3.", "film's_making": "The film is modelled by 8 cubic, periodic and stoichiometric cells of 162 atoms, with no surface and no hydrogen of their own. A learned potential cooled each from a melt, at 30 K/ps from 1,900 to 700 K, at no pressure. Most compositions were cooled more slowly, but those like this one then tend to crystallise. r²SCAN relaxed the cells to zero pressure, though a cube keeps a shear stress of about 1 GPa, and aged them: it put a vacancy (neutral, and +2) or a proton at each O, or a hydride beside each metal atom, relaxed, undid that and relaxed again, and kept any form that was over 0.04 eV lower with no O–O or metal–metal bond. A wider search can still find lower ones. A sputtered or ALD film isn't made so, and its structure may differ.", "known_errors": "Against PySCF's r²SCAN with all electrons in 11 small molecules, the gradients at In, Ga and Zn were on average 10 to 12% too small with the usual potentials, and 2 to 4% with semicore ones, which free the next s and p shells. With either they were about 4% too small at O, and 3% too large at H. In four cells of amorphous InGaZnO₄, semicore potentials raised In's by 10%, Ga's by 9% and Zn's by 4%. No value here is corrected for that. In five defects' cells with the usual potentials, a cutoff of 600 eV or four k-points moved an element's in r²SCAN by under 1% on average. No larger cell was tried, and no second code has repeated a film.", "lab_check": "Against seven measured couplings of Zn, Ga and O in crystalline oxides and hydroxides, r²SCAN's median miss was 20%, which misses our bar of 15%, LAK's 20% and HSE06's 18%. r²SCAN's were 20 to 26% too small at three Ga, 43% at the one Zn, and up to 17% too large at three O. With semicore potentials, which we tried afterwards, its median miss was 18%. We found none at In or H, or in a film.", "series": "Quadrupole couplings: added H atoms in amorphous In–Ga–Zn oxide (In:Ga:Zn = 1:1:2)", "cell": {"name": "cell 6, site 116, from a later search", "atoms_with_no_defect": "In18 Ga18 Zn36 O90", "side_Å": 12.8, "film's_density_g/cm³": 5.67}, "charge": "+1", "hydrogen_is": "a hydroxyl", "atoms_within_4_Å_of_the_defect_or_described_below,_by_their_numbers_in_this_cell,_xyz_in_Å": "H 162: 0.00 0.00 0.00; O 106: 0.21 -0.53 -0.82; O 155: -0.17 0.98 1.42; Zn 44: 1.76 0.42 1.67; Zn 56: -0.78 -2.34 -0.48; In 7: 1.97 0.75 -1.63; O 92: -1.19 -2.03 1.31; In 2: -1.20 -0.14 -2.41; In 13: -1.77 -0.20 2.04; O 81: 1.51 -1.50 1.89; O 77: 2.51 1.42 0.22; Zn 38: -0.42 2.81 1.15; O 113: 0.49 1.34 -2.93; O 154: -2.12 1.70 -1.97; O 123: -2.44 -1.80 -1.61; O 132: -3.40 -0.26 0.57; Ga 20: 0.14 -2.61 2.55; O 146: 2.87 -1.01 -2.41; O 76: 0.07 -1.27 -3.69", "about_this_form": ["The film doesn't go back once this defect is undone, so its changes include a lasting rearrangement."], "nuclei": [{"nucleus": "²H of atom 162", "is": "a hydroxyl's H", "neighbours_(and_how_many_O_each_metal_has)": "nearest O at 0.995 and 1.73 Å; its O has Zn at 2.09 Å (4 O), In at 2.16 Å (6 O), In at 2.32 Å (5 O)", "C_Q_MHz": {"r²SCAN": 0.204, "LAK": 0.202, "HSE06": 0.204}, "η": {"r²SCAN": 0.07, "LAK": 0.07, "HSE06": 0.07}}, {"nucleus": "¹⁷O of atom 106", "is": "a hydroxyl's O", "neighbours_(and_how_many_O_each_metal_has)": "Zn at 2.09 Å (4 O), In at 2.16 Å (6 O), In at 2.32 Å (5 O); H at 0.995 Å", "from_the_defect_Å": 1.0, "in_the_perfect_film": "Zn at 1.98 Å (4 O), Zn at 2.07 Å (4 O), In at 2.14 Å (6 O), In at 2.24 Å (5 O)", "moved_from_there_Å": 0.22, "in_the_perfect_film_in_r²SCAN": {"C_Q_MHz": 3.81, "η": 0.74}, "C_Q_MHz": {"r²SCAN": -4.41, "LAK": -4.69, "HSE06": -4.43}, "η": {"r²SCAN": 0.59, "LAK": 0.51, "HSE06": 0.61}}, {"nucleus": "⁶⁷Zn of atom 44", "is": "the most changed metal within 4 Å", "neighbours": "O at 1.92, 1.95, 2.02 and 2.17 Å; nearest metal Ga at 2.75 Å", "from_the_defect_Å": 2.46, "in_the_perfect_film": "O at 1.90, 1.94, 1.95 and 2.07 Å; nearest metal In at 2.89 Å", "moved_from_there_Å": 1.04, "in_the_perfect_film_in_r²SCAN": {"C_Q_MHz": 19.5, "η": 0.24}, "C_Q_MHz": {"r²SCAN": 34.3, "LAK": 35.0, "HSE06": 34.7}, "η": {"r²SCAN": 0.53, "LAK": 0.53, "HSE06": 0.54}}], "other_atoms_within_4_Å": {"columns": "the atom (and its neighbours), its distance from the defect in Å, C_Q in MHz in the perfect film in r²SCAN, the same here in r²SCAN, LAK and HSE06, and η here in r²SCAN", "rows": ["O 155 (InZn2) 1.73 4.94 3.74 3.42 3.92 0.15", "Zn 56 (4 O) 2.51 26.0 -31.2 -31.5 -32.4 0.45", "In 7 (5 O) 2.66 -187 -248 -246 -268 0.75", "O 92 (InGaZn) 2.69 3.57 4.26 4.06 4.47 0.23", "In 2 (6 O) 2.70 -128 144 -144 151 0.98", "In 13 (5 O) 2.70 -228 -259 -257 -273 0.71", "O 81 (Ga2Zn) 2.84 5.39 4.65 4.27 4.89 0.58", "O 77 (InZn2) 2.89 5.53 5.44 4.93 5.71 0.81", "Zn 38 (4 O) 3.07 42.0 44.2 45.0 45.0 0.38", "O 113 (In2Zn2) 3.26 -2.28 -2.63 2.37 -2.82 0.88", "O 154 (In2Zn2) 3.36 -3.23 -3.14 -2.86 -3.41 0.67", "O 123 (InGaZn2) 3.44 3.47 3.71 3.47 3.85 0.55", "O 132 (InGa2) 3.46 -4.07 -3.81 -3.59 -3.97 0.71", "Ga 20 (6 O) 3.65 11.5 13.0 13.1 13.5 0.65", "O 146 (In2Zn2) 3.88 -1.18 1.15 1.06 1.32 0.93", "O 76 (InZn3) 3.90 -2.40 -2.63 -2.46 -2.79 0.51"]}, "run_times": ["r²SCAN ground state, with core levels and field gradients, in VASP, 2 runs (162 to 163 atoms): 575 to 649 s each on 16 vCPUs (AMD EPYC).", "LAK ground state, with core levels and field gradients, in VASP (163 atoms): 978 s on 16 vCPUs (AMD EPYC).", "HSE06 ground state, with core levels and field gradients, in VASP (163 atoms): 3,031 s on 16 vCPUs (AMD EPYC)."]}